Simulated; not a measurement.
{"formula": "SrCuAs", "space_group": "P6_3/mmc", "property": "point defect", "of": {"defect": "interstitial Sr"}, "method": {"name": "r²SCAN supercell at one k-point, searched from several starting structures in PBEsol, corrected for its size, and set against HSE06's band edges", "program": "VASP 6.6.1, with our DFT code for the band edges and the permittivity, and pydefect 0.10.1 for the correction", "known_error": "This sort of defect wasn't checked systematically, but donors' levels deeper than 0.1 eV were 0.4 eV from measured ones on average, and anion vacancies' 0.6 eV; formation energies were 0.5 eV off for Schottky and Frenkel pairs, nearly all in halides, and a like calculation of neutral oxygen vacancies was 0.8 eV off."}, "notes": ["Charges from +2 to 0 were calculated, in a supercell of 48 atoms whose images lie 11.2 Å apart. There, at one mean-value k-point, away from Γ, VASP relaxed eleven defect structures with PBEsol, and then, with r²SCAN, the best at each charge that the defect held. A relaxation stops, often at its first step in the second functional, once it is predicted to gain under 4 meV more in the first or 8 meV in the second, and that gain is counted. One that runs out of steps may have up to 50 meV left. The size correction (after Kumagai and Oba) uses a static permittivity of 16.5 to 19.2 by axis."], "caution": "Some of these results are doubtful; see the notes after them.", "values": {"host_band_gap_eV": 0.54, "stable_charges": [2, 1, 0], "further_charges_may_be_stable": true, "transition_levels": [{"charges": "+2/+1", "above_valence_band_eV": 0.25, "below_conduction_band_eV": 0.28}, {"charges": "+1/0", "above_valence_band_eV": 0.49, "below_conduction_band_eV": 0.04, "kind": "probably a shallow donor"}], "formation_energy_with_fermi_level_at_valence_band_top_eV": {"+2": 5.13, "+1": 5.38, "0": 5.87}, "formation_energy_with_fermi_level_in_mid_gap_eV": 5.65, "growth_for_these_energies": {"favours_the_defect": "most", "chemical_potentials_from_elements_at_0_K_eV": {"Sr": -1.07}, "in_equilibrium_with": ["elemental Cu", "solid Sr₃As₂ (structure by analogy)"]}, "opposite_growth": {"chemical_potentials_from_elements_at_0_K_eV": {"Sr": -2.62}, "in_equilibrium_with": ["solid SrCu₂As₂ (structure by analogy)"], "adds_to_formation_energy_eV": 1.55}, "unpaired_electrons": {"+2": 0, "+1": 1, "0": 0}}, "structure": {"cell": {"a": 4.248, "c": 8.566}, "sites": [["Sr", "2a", 0, 0, 0], ["Cu", "2c", "1/3", "2/3", 0.25], ["As", "2d", "1/3", "2/3", 0.75]], "relaxed_in": "r²SCAN", "starting_structure": "a calculated one from the Materials Project"}, "ground_state": {"method": "r²SCAN", "program": "our DFT code", "energy_above_hull_meV_per_atom": 0, "magnetic_order": "none"}, "notes_on_the_results": {"notes": ["Aligned by the mean electrostatic potential, HSE06's valence-band top lies 0.31 eV below r²SCAN's, and its conduction-band bottom 0.13 eV above r²SCAN's, whose gap is 0.10 eV with the supercell's settings. Unless it is said below, a deep level stays put while those edges move, so its depth changes by that edge's shift.", "At a charge of +1 and 0 the electron has a wide orbital made of the band's own states, so that electron's energy is counted from the conduction-band bottom, and moves with it from r²SCAN to HSE06.", "At a charge of +2, it has 1 Cu at 2.75 Å, 4 As at 2.87 to 2.98 Å and 3 Sr at 3.03 Å, and one Cu atom has moved 1.5 Å away from it. At a charge of +1, with one unpaired electron and 48% of the atoms' spin on six Sr and one Cu, it has 1 Cu at 2.78 Å, 4 As at 2.89 to 3.00 Å and 3 Sr at 2.98 to 3.01 Å, and one Cu atom has moved 1.5 Å away from it. At a charge of 0, it has 1 Cu at 2.77 Å, 4 As at 2.90 to 3.00 Å and 3 Sr at 2.98 Å, and one Cu atom has moved 1.4 Å away from it.", "From its element at 0 K, whatever else that would form, it costs 1.07 eV less.", "The following capture's numbers are only for information, and aren't settled, since a carrier has a wide orbital, which so small a cell confines. At a charge of +2 the defect can capture an electron from the conduction-band bottom, which frees 0.28 eV. The atoms then move, by 1.4 amu^½ Å in mass-weighted distance, and give 0.09 eV to phonons, so the emission peaks at 0.20 eV. Of that relaxation, 0.06 eV is the correction for the cell's size, mostly for the ions' polarisation beyond it. The motion and its forces are only those within the cell. They relax too little within the cell for the phonons' energy to be told from noise, but by a classical estimate the band is 0.16 eV wide at half its height at 300 K. As it came, that energy is 15 meV, for a Huang–Rhys factor of 6.0, which is only for information. The two states' parabolas cross 0.11 eV up, which is the classical barrier to capture without light. Any error in HSE06's gap passes into these energies.", "No run was made at a negative charge, since the search stops where PBEsol shows no level of the defect's own for more electrons, so such a state isn't ruled out. That near the valence-band top, and at so high a charge, (+2/+1) may not lie in the gap at all, given the error of the correction for the cell's size. At charges of +2 and 0, five of the structures began with this Sr exchanged with a nearby Cu. None of those structures led to a form of this defect that holds its charge and is clearly lower than the states that are given. Once this Sr has the site of one Cu, and that atom lies about 3.6 Å away or more, the two are taken as separate defects, and aren't counted here. Those may together cost less.", "The level (+1/0) is probably shallow, since nearly all of its depth is the correction for the cell's size. Only its likeliest places were calculated, so a lower one may have been missed. Only the nearest neighbours are listed, so longer bonds may be left out.", "The remaining notes are on the crystal's structure and ground state.", "In r²SCAN, a gap as narrow as this crystal's is often half the real one, or less."]}, "run_times": {"this_property": ["Our DFT code, r²SCAN single point (6 atoms, 81 k-points): 6 s on 4 vCPUs (AMD EPYC).", "Our DFT code, HSE06 single point with band energies, 2 runs (6 atoms, 196 k-points): 44 s (bands at 3 k-points) and 57 s (bands at 1 k-point) on 16 vCPUs (AMD EPYC).", "Our DFT code, r²SCAN single point with band energies (6 atoms, 196 k-points, bands at 4 k-points): 8 s on 4 vCPUs (AMD EPYC).", "Our DFT code, r²SCAN DFPT Γ-point phonons, permittivity and Born charges with their ground state (6 atoms, 405 k-points, further k-points of its own for the field's response): 66 s on 16 vCPUs (AMD EPYC).", "pydefect, finite-size charge corrections, 11 runs: 2 to 3 s each on 4 vCPUs, summing to 28 s.", "Its runs, timed or not, include those on the perfect crystal, and any on an element, but not those behind its hull of competing phases."]}}